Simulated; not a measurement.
{"formula": "La2RhAu3Ge4", "space_group": "P-4m2", "property": "plasma frequency and Fermi velocity", "method": {"name": "r²SCAN", "program": "The DFT code and BoltzTraP2 26.3.1", "known_error": "In our tests on 28 metals, its plasma frequencies missed the measured ones by 13% in the median and were mostly too high, most of all in the magnets Fe and FeSn, at 1.7 and 2.6 times the measured."}, "notes": ["BoltzTraP2 interpolated the bands from 4356 irreducible k-points. The sums over the Fermi surface are at 300 K, without spin–orbit coupling. The plasma frequency is Drude's, unscreened. All electrons are taken to have one mean free path λ, which isn't calculated. Correlations that make electrons heavier are left out."], "structure": {"cell": {"a": 4.422, "c": 10.463}, "sites": [["La", "2g", 0, 0.5, 0.2437], ["Rh", "1a", 0, 0, 0], ["Au", "1b", 0.5, 0.5, 0], ["Au", "2g", 0, 0.5, 0.634], ["Ge", "1c", 0.5, 0.5, 0.5], ["Ge", "1d", 0, 0, 0.5], ["Ge", "2g", 0, 0.5, 0.8767]], "relaxed_in": "r²SCAN", "starting_structure": "a calculated one from the Alexandria database"}, "values": {"plasma_frequency_eV": 4.01, "rms_fermi_velocity_1e5_m_per_s": 4.89, "resistivity_times_mean_free_path_1e-16_ohm_m2": 15.7, "lowest_plasma_frequency_eV": 3.24, "highest_plasma_frequency_eV": 4.35, "resistivity_times_mean_free_path_along_best_axis_1e-16_ohm_m2": 13.3, "resistivity_times_mean_free_path_along_worst_axis_1e-16_ohm_m2": 24.9}, "ground_state": {"method": "r²SCAN", "program": "dft", "energy_above_hull_meV_per_atom": 59, "magnetic_order": "none"}, "notes_on_the_results": {"notes": ["The plasma frequency is 4.35 eV in the ab plane and 3.24 along c, with a root mean square of 4.01. On their own k-mesh, these sums have 0.53 states per eV and atom at the Fermi level.", "The resistivity times λ is 13.3 × 10⁻¹⁶ Ω m² in the ab plane and 24.9 along c, with a harmonic mean of 15.7."]}, "run_times": {"this_property": ["r²SCAN single point with band energies (10 atoms, 256 k-points, bands at 50 k-points): 30 s on 4 vCPUs (AMD EPYC).", "r²SCAN single point with band energies, 13 runs (10 atoms, 256 k-points): from 18 s (bands at 105 k-points) to 72 s (bands at 1,452 k-points) on 16 vCPUs, summing to 8.9 min.", "BoltzTraP2, band interpolation and Boltzmann transport, 5 runs (10 atoms, 5 bands): from 4 s (50 irreducible k-points) to 19 s (1,650 irreducible k-points) on 4 vCPUs (Intel Xeon), summing to 37 s.", "BoltzTraP2, band interpolation and Boltzmann transport (10 atoms, 5 bands, 4,356 irreducible k-points): 1.7 min on 32 vCPUs (AMD EPYC).", "Together these used 3.4 vCPU-hours."]}}